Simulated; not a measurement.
{"material": "ZrO2 with Al on 3.12% of the cation sites, Ga on 3.12% of the cation sites and compensating vacancies on 1.56% of the O sites, stress-free", "series": ["ZrO2 with 1 X on cation sites, 1 Ga on cation sites and 1 anion vacancy, in a cell of 32 formula units, stress-free: the element X changes", "ZrO2 with 1 Al on cation sites, 1 X on cation sites and 1 anion vacancy, in a cell of 32 formula units, stress-free: the element X changes", "Fluorite oxides with 1 Al on cation sites, 1 Ga on cation sites and 1 anion vacancy, in a cell of 32 formula units, stress-free: the host changes", "ZrO2 with n Al on cation sites, n Ga on cation sites and n anion vacancies, in a cell of 32 formula units, stress-free: the number n changes"], "method": "Plane-wave PAW DFT in our DFT code, with static nuclei, in a neutral periodic cell of 32 formula units, Zr30AlGaO63. Structures were searched with the learned potential PET-MAD, which also proposed the steps, and relaxed on r²SCAN+rVV10's forces at the k-point (¼, ¼, ¼). Values in r²SCAN, PBEsol and LDA are each relaxed again in that functional, on its own lattice, and HSE06's are single points on the r²SCAN+rVV10 structures. Energies, gaps and charges are taken on four k-points that include Γ, after a search for lower electronic states, which also tries spin in the main method, and in the others if the gap is narrow. A gap is between the last filled and the first empty level there, a defect's included. The smooth cutoff is centred at 570 eV, or 510 eV in HSE06. The cell's edges are free and its angles held. The polar phase's long axis is a, its polar and spacer layers alternate along b, and its polar axis is c. Space groups are those of the pure oxides. The starting state was tested for a plateau by relaxing its atoms further, towards 0.001 eV/Å, and then its cell if they moved, and any fall of over 0.5 meV per formula unit was kept. The reversed states and any minimum on a route weren't tested so. The cations are in one fixed quasi-random arrangement. Coordinations are Hoppe's effective ones, with their weighted bond lengths. The dopants' and vacancies' sites aren't searched again in the reversed state, so it can differ in energy. Uniform reversal is a climbing elastic band on which the rows of anions along c are held in step, as is the ions' net shift along a and b. The atoms are otherwise free. A barrier is its top over the starting state. That top wasn't tested for a second unstable direction, so a lower way may lie beside it. The polarisation is half the charge that a reversal moves along c, by Berry phases. Those phases, and the images' and the reversed state's energies, are at (¼, ¼, ¼). The steepest slope is the field along c at which the band's own path would run downhill throughout. Nothing is relaxed in a field, so it only estimates the intrinsic coercive field. Real films switch by nuclei and moving walls, at lower fields. The free path holds no atoms, and its barrier depends on the cell's size. It was searched with PET-MAD, on which its way between the saddles rests. The other methods have only the saddle that is highest in the main one.", "known_errors": ["The checks against measurements give mean differences, for r²SCAN+rVV10 unless another method is named. Our marks were set beforehand. A value's is in brackets, and changes between compositions or stresses have to be within 50% of their size, with 80% going the right way.", "The polarisation by the tetragonal route, against spontaneous ones inferred from Y-doped HfO2 films: 12% off on 3 values (mark 20%). This met our marks.", "That polarisation, against √3 times the remanent one of (111) HfO2 films with Ce, Y or Zr: 2.1 times as large on 5 values (mark 20%); the changes are 46% off; 2 of 2 go the right way. This missed our marks. A remanent value counts only the part of a film that is polar and switches.", "The steepest slope of a uniform reversal's energy against its polarisation, on the route where it's least, against the coercive fields along c of (111) HfO2 films with Ce, Y or Zr: 7.7 times as large on 5 values (mark 50%). This missed our marks. Films switch by nuclei and moving walls.", "Barriers have no measured values. Other dopants weren't checked, nor the effects of vacancies or strain.", "VASP's r²SCAN+rVV10 differs by 4% on 22 barriers (of 74 meV per formula unit on average).", "In undoped crystals, on 24 barriers (of 106 meV per formula unit on average), the differences from the RPA are 5% for r²SCAN+rVV10, 7% for r²SCAN, 5% for PBEsol, 9% for LDA and 12% for HSE06.", "The free path is searched twice, the second time harder, and the lower sound one is kept. ", "Our DFT code warns that the Berry phases' mesh is coarse, but 2×2×4 k-points changed 15 polarisations by 0.3% at most.", "Another quasi-random arrangement of the dopants changed 48 uniform barriers by 11% on average, and 37 meV per formula unit at most."], "doubts": ["Some of these results are doubtful; see the notes after them."], "starting_state": {"r²SCAN+rVV10": {"a_b_c_A": [5.26, 5.047, 5.074], "volume_per_cation_site_A3": 33.67, "by_element": {"Al": {"coordination": 4.1, "bond_A": 1.846, "bader_charge_e": 2.59}, "Zr": {"coordination": 6.5, "bond_A": 2.138, "bader_charge_e": 2.69}, "Ga": {"coordination": 5.6, "bond_A": 1.999, "bader_charge_e": 2.02}, "O": {"coordination": 3.3, "bond_A": 2.122, "bader_charge_e": -1.35}}, "mean_anion_shifts_from_fluorite_A": {"tetragonal_along_a": 0.354, "polar_along_c": 0.234, "antipolar_along_c": 0.236}}, "gap_eV": {"r²SCAN+rVV10": 4.02, "HSE06": 5.14}}, "uniform_reversal": {"by the tetragonal structure": {"motion": "The threefold oxygens go back through their fluorite sites, and the same layers end polar.", "no_band_to_a_reversed_state": "In r²SCAN+rVV10 the reversed state relaxed to a structure nearer to the tetragonal phase. It ended 0.15 Å rms from the pure tetragonal phase, with 0 atoms over 0.7 Å from its sites, and 7% of the way to the polar phase.", "barrier_to_the_tetragonal_phase_meV_per_formula_unit": {"r²SCAN+rVV10": 9.9, "HSE06": 10.1}, "r²SCAN+rVV10": {"tetragonal_minimum": "yes", "anions'_mean_travel_against_the_cations_A": 0.214, "effective_charge_of_an_anion_over_that_travel_e": -1.97, "images": {"charge_switched_uC_per_cm2": [0.0, 5.8, 11.8, 18.5, 24.1, 31.1, 39.6], "energy_meV_per_formula_unit": [0.0, 2.5, 7.2, 10.0, 7.9, 1.0, -3.9], "largest_force_left_eV_per_A": 0.03}}, "top": {"r²SCAN+rVV10": {"a_b_c_A": [5.233, 5.068, 5.078], "volume_per_cation_site_A3": 33.67, "by_element": {"Al": {"coordination": 4.0, "bond_A": 1.834, "bader_charge_e": 2.58}, "Zr": {"coordination": 6.3, "bond_A": 2.133, "bader_charge_e": 2.69}, "Ga": {"coordination": 4.2, "bond_A": 1.907, "bader_charge_e": 2.01}, "O": {"coordination": 3.1, "bond_A": 2.113, "bader_charge_e": -1.35}}, "mean_anion_shifts_from_fluorite_A": {"tetragonal_along_a": 0.319, "polar_along_c": 0.129, "antipolar_along_c": 0.114}}, "gap_eV": {"r²SCAN+rVV10": 4.14, "HSE06": 5.26}}}, "with the layers changing roles": {"motion": "The spacer layers turn polar as the polar ones turn into spacers. Halfway is the Pbcn structure, or the tetragonal one where the antipolar shift vanishes.", "barrier_meV_per_formula_unit": {"r²SCAN+rVV10": 27.0, "r²SCAN": 25.1, "PBEsol": 28.5, "HSE06": 25.3}, "polarisation_uC_per_cm2": {"r²SCAN+rVV10": 40.4, "r²SCAN": 38.1, "PBEsol": 42.5}, "steepest_slope_as_a_field_there_and_back_MV_per_cm": {"r²SCAN+rVV10": [5.8, 3.4], "r²SCAN": [4.5, 2.5], "PBEsol": [5.5, 3.5]}, "reversed_state's_energy_meV_per_formula_unit": {"r²SCAN+rVV10": 24.6, "r²SCAN": 22.7, "PBEsol": 24.7}, "antipolar_shift_near_halfway_A": {"r²SCAN+rVV10": 0.03, "r²SCAN": 0.03, "PBEsol": 0.03}, "r²SCAN+rVV10": {"anions'_mean_travel_against_the_cations_A": 0.437, "effective_charge_of_an_anion_over_that_travel_e": -1.98, "images": {"charge_switched_uC_per_cm2": [0.0, 4.4, 9.2, 14.3, 19.5, 24.4, 30.2, 36.1, 45.5, 52.7, 59.8, 65.8, 71.1, 76.0, 80.9], "energy_meV_per_formula_unit": [0.0, 1.6, 5.5, 9.7, 12.0, 11.7, 8.3, 4.6, 6.1, 14.0, 21.3, 26.0, 27.1, 25.8, 24.6], "largest_force_left_eV_per_A": 0.07}}, "top": {"r²SCAN+rVV10": {"a_b_c_A": [5.258, 5.066, 5.077], "volume_per_cation_site_A3": 33.81, "by_element": {"Al": {"coordination": 4.0, "bond_A": 1.839, "bader_charge_e": 2.58}, "Zr": {"coordination": 6.3, "bond_A": 2.13, "bader_charge_e": 2.69}, "Ga": {"coordination": 5.3, "bond_A": 1.982, "bader_charge_e": 2.03}, "O": {"coordination": 3.1, "bond_A": 2.113, "bader_charge_e": -1.35}}, "mean_anion_shifts_from_fluorite_A": {"tetragonal_along_a": 0.336, "polar_along_c": -0.146, "antipolar_along_c": 0.148}}, "gap_eV": {"r²SCAN+rVV10": 3.99, "HSE06": 5.09}}}, "across the cation planes": {"motion": "The threefold oxygens go on through a plane of cations, by the Pbcm structure. That moves charge the opposite way to the other two routes.", "barrier_meV_per_formula_unit": {"r²SCAN+rVV10": 122.0, "r²SCAN": 135.2, "PBEsol": 123.6, "LDA": 119.4, "HSE06": 154.0}, "polarisation_uC_per_cm2": {"r²SCAN+rVV10": 72.5, "r²SCAN": 73.9, "PBEsol": 71.1, "LDA": 71.3}, "steepest_slope_as_a_field_there_and_back_MV_per_cm": {"r²SCAN+rVV10": [14.9, 12.2], "r²SCAN": [15.7, 12.9], "PBEsol": [15.1, 13.1], "LDA": [15.8, 14.3]}, "reversed_state's_energy_meV_per_formula_unit": {"r²SCAN+rVV10": 10.5, "r²SCAN": 10.1, "PBEsol": 8.8, "LDA": 9.6}, "r²SCAN+rVV10": {"anions'_mean_travel_against_the_cations_A": 0.77, "effective_charge_of_an_anion_over_that_travel_e": -2.01, "images": {"charge_switched_uC_per_cm2": [0.0, 8.2, 19.1, 33.8, 52.6, 76.4, 93.7, 110.6, 125.0, 136.8, 145.0], "energy_meV_per_formula_unit": [0.0, 6.7, 34.1, 73.8, 104.7, 121.9, 110.3, 81.2, 46.0, 18.1, 10.5], "largest_force_left_eV_per_A": 0.04}}, "top": {"r²SCAN+rVV10": {"a_b_c_A": [5.266, 4.974, 5.009], "volume_per_cation_site_A3": 32.81, "by_element": {"Al": {"coordination": 4.7, "bond_A": 1.873, "bader_charge_e": 2.58}, "Zr": {"coordination": 6.2, "bond_A": 2.129, "bader_charge_e": 2.67}, "Ga": {"coordination": 5.6, "bond_A": 2.019, "bader_charge_e": 2.01}, "O": {"coordination": 3.1, "bond_A": 2.102, "bader_charge_e": -1.34}}, "mean_anion_shifts_from_fluorite_A": {"tetragonal_along_a": 0.366, "polar_along_c": 0.632, "antipolar_along_c": 0.632}}, "gap_eV": {"r²SCAN+rVV10": 3.9, "HSE06": 5.01}}}}, "easiest_uniform_route": {"r²SCAN+rVV10": "with the layers changing roles", "r²SCAN": "with the layers changing roles", "PBEsol": "with the layers changing roles", "HSE06": "with the layers changing roles"}, "lowest_free_path_found": {"search": "PET-MAD relaxed 8 paths, towards 2 reversed states. The one that was kept, by its r²SCAN+rVV10 top, began as the route with the layers changing roles, taken as a moving front. It has 2 high summits in PET-MAD, of which r²SCAN+rVV10 refined 1.", "barrier_meV_per_formula_unit": {"r²SCAN+rVV10": 24.8, "r²SCAN": 23.0, "PBEsol": 25.4, "LDA": 27.3, "HSE06": 22.8}, "r²SCAN+rVV10": {"barrier_eV_per_cell": 0.79, "barrier_over_the_lowest_uniform_one": 0.92, "rows_of_oxygen_at_the_top": {"under a fifth of the way": 0, "on their way": 1, "over four fifths of the way": 15}}, "top": {"r²SCAN+rVV10": {"a_b_c_A": [5.265, 5.059, 5.078], "volume_per_cation_site_A3": 33.82, "by_element": {"Al": {"coordination": 4.0, "bond_A": 1.835, "bader_charge_e": 2.58}, "Zr": {"coordination": 6.3, "bond_A": 2.132, "bader_charge_e": 2.69}, "Ga": {"coordination": 5.4, "bond_A": 1.98, "bader_charge_e": 2.03}, "O": {"coordination": 3.2, "bond_A": 2.114, "bader_charge_e": -1.35}}, "mean_anion_shifts_from_fluorite_A": {"tetragonal_along_a": 0.347, "polar_along_c": -0.173, "antipolar_along_c": 0.181}}, "gap_eV": {"r²SCAN+rVV10": 3.94, "HSE06": 5.03}}}, "changes": {"from": "ZrO2, stress-free", "the barrier to uniform reversal with the layers changing roles, in meV per formula unit": "Not compared, as the two cases' bands pass by different structures halfway.", "the barrier to uniform reversal across the cation planes, in meV per formula unit": {"r²SCAN+rVV10": -7.1, "r²SCAN": -7.2, "PBEsol": -11.2, "LDA": -11.3, "HSE06": -9.8, "methods_agree_on_the_sign": "yes"}, "the barrier on the lowest free path found, in meV per formula unit": {"r²SCAN+rVV10": -17.4, "r²SCAN": -17.8, "PBEsol": -16.2, "LDA": -11.0, "HSE06": -18.1, "methods_agree_on_the_sign": "yes", "note": "The two paths lead to different reversed states, by different routes, which the methods can rank differently. The two paths differ in kind, as only one has its rows in step at its top."}, "the polarisation that reverses across the cation planes, in μC/cm²": {"r²SCAN+rVV10": 6.0, "r²SCAN": 6.1, "PBEsol": 4.9, "LDA": 5.2, "methods_agree_on_the_sign": "yes"}}, "r²SCAN+rVV10_structure_at_the_top_with_the_layers_changing_roles": {"cell_A": [[10.515, 0.0, 0.0], [0.0, 10.133, 0.0], [0.0, 0.0, 10.154]], "fractional_positions": {"Al": "0.9971 0.9969 0.0121", "Zr": "0.0121 0.9909 0.5313; 0.9983 0.2404 0.2592; 0.9936 0.2441 0.7784; 0.0067 0.4965 0.0237; 0.0137 0.4921 0.5190; 0.9943 0.7581 0.2647; 0.9759 0.7518 0.7702; 0.2413 0.0062 0.2754; 0.2573 0.0180 0.7593; 0.2600 0.2720 0.0422; 0.2603 0.2641 0.5232; 0.2374 0.4964 0.7771; 0.2604 0.7526 0.0311; 0.2610 0.7418 0.5122; 0.5042 0.9958 0.0304; 0.5053 0.9923 0.5259; 0.4963 0.2549 0.2816; 0.4846 0.2613 0.7866; 0.5129 0.4964 0.0331; 0.5150 0.4937 0.5272; 0.4921 0.7483 0.2768; 0.4819 0.7562 0.7775; 0.7407 0.9916 0.2778; 0.7329 0.9938 0.7749; 0.7600 0.2478 0.0253; 0.7652 0.2507 0.5248; 0.7493 0.4911 0.2752; 0.7376 0.4879 0.7760; 0.7574 0.7574 0.0279; 0.7602 0.7506 0.5216", "Ga": "0.2281 0.5056 0.2726", "O": "0.1631 0.1366 0.1484; 0.0837 0.1096 0.3818; 0.1610 0.1164 0.6222; 0.0815 0.0783 0.8760; 0.1043 0.3778 0.1493; 0.1605 0.3787 0.3964; 0.1056 0.3634 0.6502; 0.1394 0.3657 0.9006; 0.1651 0.6170 0.1336; 0.0843 0.6176 0.3749; 0.1700 0.6029 0.6196; 0.0847 0.6267 0.8800; 0.0990 0.8777 0.1005; 0.1462 0.8661 0.3892; 0.1080 0.8702 0.6714; 0.4144 0.1499 0.1249; 0.3396 0.1304 0.3869; 0.4082 0.1298 0.6428; 0.3253 0.1602 0.8799; 0.3555 0.4016 0.1684; 0.4118 0.3623 0.4208; 0.3561 0.3842 0.6590; 0.3887 0.3965 0.9092; 0.4204 0.6572 0.1079; 0.3363 0.6258 0.3656; 0.4208 0.6431 0.6182; 0.3229 0.6541 0.8654; 0.3525 0.8910 0.1504; 0.3968 0.8729 0.3986; 0.3531 0.8809 0.6417; 0.3748 0.8944 0.8976; 0.6659 0.1011 0.1192; 0.5830 0.1010 0.3708; 0.6673 0.0996 0.6151; 0.5749 0.1026 0.8707; 0.6093 0.3611 0.1519; 0.6546 0.3630 0.3998; 0.6063 0.3578 0.6525; 0.6392 0.3609 0.9037; 0.6692 0.6031 0.1190; 0.5871 0.6003 0.3677; 0.6755 0.5973 0.6150; 0.5735 0.5995 0.8632; 0.6026 0.8626 0.1488; 0.6439 0.8600 0.3987; 0.6025 0.8601 0.6492; 0.6349 0.8619 0.8999; 0.9216 0.1286 0.1043; 0.8338 0.1445 0.3620; 0.9181 0.1387 0.6204; 0.8252 0.1491 0.8593; 0.8583 0.3759 0.1452; 0.9051 0.3811 0.3925; 0.8581 0.3822 0.6475; 0.8938 0.3853 0.8958; 0.9141 0.6396 0.1196; 0.8365 0.6452 0.3651; 0.9203 0.6433 0.6157; 0.8250 0.6451 0.8671; 0.8505 0.8761 0.1561; 0.8981 0.8850 0.4001; 0.8522 0.8823 0.6497; 0.8971 0.8900 0.9063"}}, "notes_on_the_results": {"doubts": ["In LDA, the reversed state of the route with the layers changing roles relaxed to a structure nearer to the tetragonal phase. It ended 0.14 Å rms from the pure tetragonal phase, with 0 atoms over 0.7 Å from its sites, and 11% of the way to the polar phase."]}, "run_times": ["tighter r²SCAN+rVV10 relaxations of the phases in our DFT code, 12 runs (95 atoms): 44 to 384 s each on 8 vCPUs (AMD EPYC, Intel Xeon).", "one route's r²SCAN+rVV10 relaxations and elastic bands in our DFT code, with starts and steps from PET-MAD, 3 runs (95 atoms): 918 to 3,496 s each on 8 vCPUs (AMD EPYC, Intel Xeon).", "a search for paths with PET-MAD, and its r²SCAN+rVV10 saddles in our DFT code, 2 runs (95 atoms): 684 to 1,595 s each on 16 vCPUs (Intel Xeon).", "r²SCAN+rVV10 single points in our DFT code, with a search for lower electronic states and Bader charges (95 atoms): 2,238 s on 8 vCPUs (Intel Xeon).", "the phases, bands and saddle relaxed again in r²SCAN, in our DFT code, with steps from PET-MAD (95 atoms): 1,750 s on 8 vCPUs (Intel Xeon).", "tighter r²SCAN relaxations of the phases in our DFT code (95 atoms): 190 s on 8 vCPUs (Intel Xeon).", "r²SCAN single points in our DFT code, with a search for lower electronic states (95 atoms): 820 s on 8 vCPUs (Intel Xeon).", "the phases, bands and saddle relaxed again in PBEsol, in our DFT code, with steps from PET-MAD (95 atoms): 1,295 s on 8 vCPUs (Intel Xeon).", "tighter PBEsol relaxations of the phases in our DFT code (95 atoms): 206 s on 8 vCPUs (Intel Xeon).", "PBEsol single points in our DFT code, with a search for lower electronic states (95 atoms): 435 s on 8 vCPUs (Intel Xeon).", "the phases, bands and saddle relaxed again in LDA, in our DFT code, with steps from PET-MAD (95 atoms): 1,667 s on 8 vCPUs (Intel Xeon).", "tighter LDA relaxations of the phases in our DFT code (95 atoms): 327 s on 8 vCPUs (Intel Xeon).", "LDA single points in our DFT code, with a search for lower electronic states (95 atoms): 77 s on 8 vCPUs (AMD EPYC).", "HSE06 single points in our DFT code, with a search for lower electronic states (95 atoms): 2,551 s on 16 vCPUs (Intel Xeon).", "r²SCAN+rVV10 single points in our DFT code, with a search for lower electronic states and Berry phases (95 atoms): 1,781 s on 8 vCPUs (Intel Xeon).", "r²SCAN single points in our DFT code, with a search for lower electronic states and Berry phases (95 atoms): 1,230 s on 8 vCPUs (Intel Xeon).", "PBEsol single points in our DFT code, with a search for lower electronic states and Berry phases (95 atoms): 418 s on 8 vCPUs (Intel Xeon).", "LDA single points in our DFT code, with a search for lower electronic states and Berry phases (95 atoms): 113 s on 8 vCPUs (Intel Xeon).", "r²SCAN+rVV10 single points in our DFT code, with a search for lower electronic states, 2 runs (95 atoms): 329 to 664 s each on 8 vCPUs (Intel Xeon).", "HSE06 single points in our DFT code, with a search for lower electronic states (95 atoms): 12 s on one H100."]}